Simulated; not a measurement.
{"formula": "CeMn2B6", "space_group": "Immm", "property": "plasma frequency and Fermi velocity", "method": {"name": "r²SCAN", "program": "The DFT code and BoltzTraP2 26.3.1", "known_error": "In our tests on 28 metals, its plasma frequencies missed the measured ones by 13% in the median and were mostly too high, most of all in the magnets Fe and FeSn, at 1.7 and 2.6 times the measured."}, "notes": ["BoltzTraP2 interpolated the bands from 550 irreducible k-points. The sums over the Fermi surface are at 300 K, without spin–orbit coupling. The plasma frequency is Drude's, unscreened. All electrons are taken to have one mean free path λ, which isn't calculated. Correlations that make electrons heavier are left out.", "These are the figures of the magnetic order that is given, and can change much with that order.", "Where Ce's 4f states lie at the Fermi level, their correlation can make the real velocity and plasma frequency far lower.", "The remaining notes are on the crystal's structure and ground state.", "r²SCAN leaves the 4f electron of trivalent Ce at the Fermi level, which can make an insulator a metal. A partly filled 4f shell has several states in r²SCAN, and a calculation can end in one that is up to 0.1 eV per atom above the lowest.", "r²SCAN can give a metal moments that are too large, or that the real one lacks, and can choose the wrong order."], "values": {"plasma_frequency_eV": 2.23, "rms_fermi_velocity_1e5_m_per_s": 2.23, "resistivity_times_mean_free_path_1e-16_ohm_m2": 23.5, "lowest_plasma_frequency_eV": 1.96, "highest_plasma_frequency_eV": 2.5, "resistivity_times_mean_free_path_along_best_axis_1e-16_ohm_m2": 17.9, "resistivity_times_mean_free_path_along_worst_axis_1e-16_ohm_m2": 30.5}, "structure": {"cell": {"a": 3.108, "b": 6.454, "c": 8.281}, "sites": [["Ce", "2a", 0, 0, 0], ["Mn", "4j", 0.5, 0, 0.3452], ["B", "4h", 0, 0.1418, 0.5], ["B", "8l", 0, 0.235, 0.3033]], "relaxed_in": "r²SCAN", "starting_structure": "a calculated one from the Alexandria database"}, "ground_state": {"method": "r²SCAN", "program": "dft", "energy_above_hull_meV_per_atom": 0, "magnetic_order": "antiferromagnetic"}, "notes_on_the_results": {"notes": ["The plasma frequency is 2.50 eV along a, 2.20 along c and 1.96 along b, with a root mean square of 2.23. On their own k-mesh, these sums have 0.35 states per eV and atom at the Fermi level.", "The resistivity times λ is 17.9 × 10⁻¹⁶ Ω m² along a, 25.4 along c and 30.5 along b, with a harmonic mean of 23.5."]}, "run_times": {"this_property": ["r²SCAN single point with band energies, 5 runs (18 atoms, 560 k-points, spin-polarised): from 21 s (bands at 90 k-points) to 50 s (bands at 320 k-points) on 16 vCPUs (Intel Xeon), summing to 3.2 min.", "BoltzTraP2, band interpolation and Boltzmann transport, 3 runs (18 atoms): from 4 s (12 bands, 90 irreducible k-points) to 6 s (14 bands, 550 irreducible k-points) on 4 vCPUs (Intel Xeon), summing to 15 s.", "Together these used 52 vCPU-minutes."]}}